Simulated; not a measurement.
{"formula": "Na5V3Cl12", "space_group": "P-62m", "property": "electric field gradients and quadrupole couplings", "method": {"name": "r²SCAN+U (U = 1 eV on V)", "program": "dft", "known_error": "In our tests on 74 crystals, none a known magnet or with a U, 83 quadrupole couplings lay typically 10% from the measured ones, but small ones can be far off, and in four salts with nearly degenerate d orbitals Fe's Mössbauer splittings were mostly 1.6 to 3 times too large."}, "notes": ["The gradients are for atoms at rest. Vzz is the tensor's principal value of largest size. A coupling is the size of eQVzz/h, for the isotope's tabulated quadrupole moment Q (Stone, IAEA, INDC(NDS)-0833, 2021). A site's number counts its element's sites in the structure's order.", "The gradients are those of the magnetic state, whose order, uneven filling of the orbitals or slight distortion can give a site a gradient or an asymmetry that the structure's symmetry forbids. Where it makes a site's atoms differ, the largest is given. An NQR line leaves out the hyperfine field of that order, which would split it.", "The remaining notes are on the crystal's structure and ground state.", "r²SCAN+U can choose the wrong magnetic order, or give one to a crystal that really has none."], "caution": "Some of these results are doubtful; see the notes after them.", "values": {"sites": {"Na1": {"Vzz_1e21_V_per_m2": -0.08, "asymmetry": 0.0, "isotope": "23Na", "quadrupole_coupling_size_MHz": 0.194, "highest_NQR_line_MHz": 0.097}, "Na2": {"Vzz_1e21_V_per_m2": -0.49, "asymmetry": 0.07, "isotope": "23Na", "quadrupole_coupling_size_MHz": 1.24, "highest_NQR_line_MHz": 0.622}, "V": {"Vzz_1e21_V_per_m2": -2.6, "asymmetry": 0.85, "isotope": "51V", "quadrupole_coupling_size_MHz": 3.27, "highest_NQR_line_MHz": 0.648}, "Cl1": {"Vzz_1e21_V_per_m2": -6.68, "asymmetry": 0.65, "Vzz_axis": "at right angles to c", "isotope": "35Cl", "quadrupole_coupling_size_MHz": 13.2, "highest_NQR_line_MHz": 7.06}, "Cl2": {"Vzz_1e21_V_per_m2": 5.1, "asymmetry": 0.7, "Vzz_axis": "along c", "isotope": "35Cl", "quadrupole_coupling_size_MHz": 10.1, "highest_NQR_line_MHz": 5.43}, "Cl3": {"Vzz_1e21_V_per_m2": 5.08, "asymmetry": 0.81, "Vzz_axis": "at right angles to c (towards a neighbouring V)", "isotope": "35Cl", "quadrupole_coupling_size_MHz": 10.0, "highest_NQR_line_MHz": 5.54}}}, "structure": {"cell": {"a": 11.654, "c": 3.726}, "sites": [["Na", "2c", "1/3", "2/3", 0], ["Na", "3f", 0.2924, 0, 0], ["V", "3g", 0.677, 0, 0.5], ["Cl", "3f", 0.5389, 0, 0], ["Cl", "3f", 0.8196, 0, 0], ["Cl", "6k", 0.2013, 0.4441, 0.5]], "relaxed_in": "r²SCAN+U (U = 1 eV on V)", "starting_structure": "a guess, made by putting other elements into another crystal's structure, and relaxing or resizing it with learned potentials"}, "ground_state": {"method": "r²SCAN+U", "program": "dft", "energy_above_hull_meV_per_atom": 4, "magnetic_order": "ferromagnetic", "kind_of_order_is_decided_in_this_method": false}, "notes_on_the_results": {"notes": ["By Löwdin's projections, Cl1's p orbital along the axis of Vzz holds 1.93 electrons, and the two across it 1.82 each on average; Cl2's p orbital along the axis of Vzz holds 1.81 electrons, and the two across it 1.88 each on average; Cl3's p orbital along the axis of Vzz holds 1.82 electrons, and the two across it 1.93 each on average. These counts move charge from anions to cations, so they compare only between sites with like neighbours, and to about 0.03 electron. In our tests an imbalance of under 0.2 electron followed the gradient poorly.", "At Na1, Na2 and V, a coarser mesh of k-points may change the gradient by up to a quarter, or by 0.04 × 10²¹ V/m² where it is small.", "Where the asymmetry is near 1, Vzz's sign and axis say little.", "The remaining notes are on the crystal's structure and ground state.", "The magnetic order is undecided, since the lowest states are too close to rank with confidence.", "The electrons with a U may settle in several states, and this is the lowest that a search found in this cell.", "The crystal comes out as a metal with its U, which suits insulators: a U favours moments, and an order of charges or orbitals that would open a gap can be missed."]}, "run_times": {"this_property": ["r²SCAN+U single point with electric field gradients, 2 runs (20 atoms, spin-polarised): 91 s (325 k-points) and 2.3 min (612 k-points) on 16 vCPUs (Intel Xeon).", "r²SCAN+U single point (20 atoms, 468 k-points, spin-polarised): 3.2 min on 16 vCPUs (Intel Xeon).", "Together these used 1.9 vCPU-hours."]}}